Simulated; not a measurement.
{"formula": "TiCrMn", "space_group": "Imma", "property": "electric field gradients and quadrupole couplings", "method": {"name": "r²SCAN", "program": "dft", "known_error": "In our tests on 74 crystals, none a known magnet or with a U, 83 quadrupole couplings lay typically 10% from the measured ones, but small ones can be far off, and in four salts with nearly degenerate d orbitals Fe's Mössbauer splittings were mostly 1.6 to 3 times too large."}, "notes": ["The gradients are for atoms at rest. Vzz is the tensor's principal value of largest size. A coupling is the size of eQVzz/h, for the isotope's tabulated quadrupole moment Q (Stone, IAEA, INDC(NDS)-0833, 2021).", "The gradients are those of the magnetic state, whose order, uneven filling of the orbitals or slight distortion can give a site a gradient or an asymmetry that the structure's symmetry forbids. Where it makes a site's atoms differ, the largest is given. An NQR line leaves out the hyperfine field of that order, which would split it.", "The remaining notes are on the crystal's structure and ground state.", "r²SCAN puts the magnetic metals Cr, Fe and Co too low in energy beside many of their compounds, so one that has been made can seem unstable, most of all where that element is among its competing phases.", "r²SCAN can give a metal moments that are too large, or that the real one lacks, and can choose the wrong order."], "caution": "Some of these results are doubtful; see the notes after them.", "values": {"sites": {"Ti": {"Vzz_1e21_V_per_m2": -0.26, "asymmetry": 0.31, "isotope": "49Ti", "quadrupole_coupling_size_MHz": 1.55, "highest_NQR_line_MHz": 0.329}, "Cr": {"Vzz_1e21_V_per_m2": -1.54, "asymmetry": 0.44, "isotope": "53Cr", "quadrupole_coupling_size_MHz": 5.57, "highest_NQR_line_MHz": 2.87}, "Mn": {"Vzz_1e21_V_per_m2": -2.52, "asymmetry": 0.67, "Vzz_axis": "at 46° to its shortest bond (to Cr)", "isotope": "55Mn", "quadrupole_coupling_size_MHz": 20.1, "highest_NQR_line_MHz": 5.63}}}, "structure": {"cell": {"a": 4.718, "b": 4.998, "c": 6.788}, "sites": [["Ti", "4e", 0, 0.25, 0.6243], ["Cr", "4c", 0.25, 0.25, 0.25], ["Mn", "4a", 0, 0, 0]], "relaxed_in": "r²SCAN", "starting_structure": "a calculated one from the Alexandria database"}, "ground_state": {"method": "r²SCAN", "program": "dft", "energy_above_hull_meV_per_atom": 68, "magnetic_order": "ferrimagnetic"}, "notes_on_the_results": {"notes": ["By Löwdin's projections, Mn's d orbitals hold 5.84 electrons, and dxy + dx²−y² − (dxz + dyz)/2 − dz² is −0.05, with z along the axis of Vzz. These counts move charge from anions to cations, so they compare only between sites with like neighbours, and to about 0.03 electron. A positive imbalance makes Vzz more positive, but uneven p orbitals, which aren't counted, often outweigh it.", "At Ti and Cr, a coarser mesh of k-points may change the gradient by up to a quarter, or by 0.04 × 10²¹ V/m² where it is small."]}, "run_times": {"this_property": ["r²SCAN single point with electric field gradients, 2 runs (6 atoms, spin-polarised): 46 s (2,400 k-points) and 94 s (17×17×17 k-mesh) on 16 vCPUs (AMD EPYC).", "r²SCAN single point (6 atoms, 1,152 k-points, spin-polarised): 97 s on 4 vCPUs (AMD EPYC).", "Together these used 44 vCPU-minutes."]}}